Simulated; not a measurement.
{"material": "amorphous Hf₆₇Zr₂₅Zn₈ oxide", "nominal_atomic_percent": {"Hf": 22.95, "O": 65.75, "Zn": 2.74, "Zr": 8.56}, "how_its_cells_were_made": "The learned potential PET-MAD-S 1.6 cooled 6 melts of about 100 atoms (starting temperature 4100 to 4500 K) at 90 to 99 K/ps, with its pressure corrected to DFT's, to 45% of their starting temperature, and then to 300 K in a few ps. VASP, in r²SCAN+rVV10 without spin, then relaxed each glass's atoms and volume at 0 K. Springs kept the hot anions from pairing. So fast a quench leaves more disorder than a real glass has, and the composition may really crystallise or unmix.", "cell": "Number 6 of 6. One cell's values scatter about the glass's.", "atoms_in_the_cell": {"Hf": 23, "O": 65, "Zn": 3, "Zr": 8}, "structure": {"method": "A learned potential's quench, last relaxed in r²SCAN+rVV10 by our DFT code.", "cubic_cell_side_angstrom": 10.741, "positions_angstrom": {"Hf": [[7.32, 0.46, 9.62], [0.05, 8.15, 3.41], [2.96, 9.31, 10.09], [6.5, 7.9, 5.73], [9.55, 5.15, 9.09], [9.69, 6.33, 6.14], [6.97, 7.93, 9.7], [4.36, 10.71, 5.41], [7.18, 1.11, 3.95], [3.67, 4.91, 5.9], [4.65, 3.2, 3.14], [9.76, 0.54, 1.52], [1.87, 6.23, 0.87], [1.63, 2.6, 1.24], [1.29, 4.77, 3.65], [5.72, 9.18, 1.86], [10.43, 8.66, 9.96], [3.66, 1.74, 8.64], [2.75, 10.66, 2.63], [6.1, 3.88, 8.94], [1.46, 8.7, 6.72], [6.93, 4.39, 5.99], [7.5, 3.27, 1.04]], "O": [[10.69, 3.48, 8.53], [8.9, 1.68, 2.91], [5.73, 3.91, 0.29], [10.51, 8.64, 7.97], [2.1, 2.61, 9.96], [8.39, 5.36, 7.36], [0.41, 7.65, 5.32], [8.54, 8.14, 6.1], [1.98, 8.79, 3.15], [5.86, 1.74, 9.22], [0.16, 5.96, 7.67], [2.77, 3.48, 4.46], [5.49, 5.08, 2.51], [7.54, 6.07, 4.96], [9.16, 0.92, 8.32], [7.92, 9.46, 8.61], [0.41, 3.22, 2.74], [3.96, 10.67, 9.23], [7.24, 3.02, 7.43], [2.51, 4.46, 1.83], [5.43, 5.06, 7.26], [7.88, 3.02, 4.87], [10.34, 5.02, 4.77], [0.33, 10.27, 6.16], [4.69, 6.91, 5.71], [10.52, 2.07, 0.32], [2.73, 8.34, 8.3], [10.15, 10.02, 3.17], [1.11, 0.62, 1.75], [4.42, 9.72, 3.5], [8.45, 0.44, 5.53], [1.73, 1.27, 7.79], [4.64, 7.95, 10.09], [6.56, 7.28, 1.11], [6.13, 7.84, 7.76], [8.08, 4.04, 9.93], [3.12, 9.02, 5.66], [1.01, 10.31, 9.75], [3.23, 5.75, 10.12], [0.59, 5.31, 10.31], [8.91, 7.1, 9.81], [10.61, 2.23, 5.53], [1.31, 8.05, 0.21], [6.03, 5.98, 9.57], [8.97, 7.46, 2.97], [5.24, 4.07, 4.91], [6.12, 9.83, 5.7], [9.3, 9.76, 0.33], [0.72, 6.39, 2.52], [2.26, 3.71, 6.88], [3.96, 1.44, 6.69], [3.65, 7.04, 1.87], [2.84, 5.96, 7.47], [5.21, 1.47, 4.33], [3.37, 1.9, 2.1], [4.07, 3.69, 8.81], [2.64, 6.05, 4.54], [6.51, 9.7, 10.71], [5.92, 7.78, 3.59], [3.87, 9.9, 1.1], [7.03, 10.34, 2.67], [8.05, 1.4, 0.41], [2.52, 0.66, 4.52], [8.35, 4.61, 2.24], [6.37, 2.44, 2.47]], "Zn": [[10.26, 0.57, 4.57], [9.38, 3.52, 3.69], [8.87, 2.23, 6.62]], "Zr": [[7.41, 6.32, 2.87], [3.73, 7.71, 3.95], [1.92, 4.58, 8.72], [4.4, 6.88, 8.32], [4.97, 5.88, 0.68], [0.25, 1.54, 9.15], [9.13, 9.88, 6.98], [1.83, 2.0, 5.88]]}}, "density": {"method": "The volume that VASP's r²SCAN+rVV10 gave after the learned potential's quench.", "known_error": "It was 4% from the measured density (root mean square) in 45 oxide glasses and dense films.", "g_per_cm3": 8.14}, "thermal_conductivity": {"method": "Calculated by the harmonic theory of Allen and Feldman, in r²SCAN+rVV10 without spin, by our plane-wave PAW DFT code. That relaxed the cell's atoms again at its volume, to 0.003 eV/Å, and found its force constants by perturbation theory, at 500 eV and Γ. They were interpolated to 4×4×4 wavevectors, with the long-ranged forces of the Born charges. A mode's diffusivity sums its couplings to the others by the heat flux, and we gave that sum's delta function a Gaussian's standard deviation of 1.1 meV, which is four spacings of the lower half of the modes. The modes have Bose–Einstein statistics, and the structure is frozen at every temperature. Anharmonicity, the long free paths of sound waves, any electrons' heat and a film's interfaces are left out.", "known_error": "It usually reads low, and it failed its check on films. For about 55 bulk oxide glasses at room temperature, it gave a median 0.8 of the measured value, and 0.65 to 1.1 for eight in ten. About a quarter of those were measured as diffusivities, which we multiplied by our own heat capacities. For 19 oxide and nitride films the median was 0.8 too, but that range was 0.5 to 1.6, and it predicted the changes between one laboratory's films no better than assuming none. In–Zn and In–Ga–Zn oxides read 0.45 to 0.75, and no oxide of Hf or Zr could be checked. Other temperatures are nearly unchecked, and the cold values can be much lower still, as Si₃N₄'s was at 100 K.", "cautions": ["Some of these results are doubtful; see the notes after them."], "at_300_k_w_per_m_k": 0.882, "along_x_y_and_z_at_300_k_w_per_m_k": [0.816, 0.886, 0.943], "by_temperature_w_per_m_k": {"100 K": 0.447, "150 K": 0.614, "200 K": 0.735, "250 K": 0.821, "300 K": 0.882, "400 K": 0.956, "500 K": 0.997, "600 K": 1.02}, "notes_on_the_results": {"cautions": ["In this cell, some interpolated modes away from Γ are imaginary, and are left out."]}}, "dielectric_response": {"method": "Perturbation theory in r²SCAN+rVV10 by our DFT code, on a shifted 2×2×2 mesh, with the ions' part from the harmonic modes at Γ. One soft mode can dominate that part in a cell.", "known_error": "These weren't themselves checked against measurements. In 356 oxide cells both constants were a median 2% above those of a method in VASP, whose static constant erred by about 25% against measured oxides. That one was 1.6 to 1.8 times too high for five of nine films with much La or Zr, and only 0.4 to 0.6 of the four highest measured constants, those of Nb₂O₅, SrTa₂O₆, LaLuO₃ and a bismuth borate.", "electronic_dielectric_constant": 4.4, "static_dielectric_constant": 24.1, "mean_born_charges_e": {"Hf": 5.07, "O": -2.53, "Zn": 2.34, "Zr": 5.12}}, "run_times": ["r²SCAN+rVV10 relaxation, perturbation theory with a field and Allen–Feldman sums in our DFT code (99 atoms): 787 s on 16 vCPUs (AMD EPYC)."]}